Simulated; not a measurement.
{"formula": "Tl5UTe4", "space_group": "C2/m", "property": "electric field gradients and quadrupole couplings", "method": {"name": "r²SCAN+rVV10", "program": "dft", "known_error": "In our tests on 74 crystals, none a known magnet or with a U, 83 quadrupole couplings lay typically 10% from the measured ones, but small ones can be far off, and in four salts with nearly degenerate d orbitals Fe's Mössbauer splittings were mostly 1.6 to 3 times too large."}, "notes": ["The gradients are for atoms at rest. Vzz is the tensor's principal value of largest size. A site's number counts its element's sites in the structure's order.", "Spin–orbit coupling is left out, which can move the gradients at and beside Tl, U and Te. In our tests it moved some heavy elements' by next to nothing, and Bi's in Bi₂Se₃ by over half.", "We haven't compared a gradient at Tl1, Tl2 and Tl3 with measurement, so the known error doesn't cover it.", "The gradients are those of the magnetic state, whose order, uneven filling of the orbitals or slight distortion can give a site a gradient or an asymmetry that the structure's symmetry forbids. Where it makes a site's atoms differ, the largest is given.", "The remaining notes are on the crystal's structure and ground state.", "A partly filled 5f shell has several states in r²SCAN, and a calculation can end in one that is up to 0.1 eV per atom above the lowest, with another gap and another ranking of the magnetic orders. In our tests, r²SCAN's volumes for metals with moments on uranium ran from 4% too small to 7% too large.", "DFT can miss strong correlation in the 5f bands of uranium, so the real states at the Fermi level may be quite different.", "r²SCAN+rVV10 can give a metal moments that are too large, or that the real one lacks, and can choose the wrong order."], "caution": "Some of these results are doubtful; see the notes after them.", "structure": {"cell": {"a": 18.084, "b": 4.564, "c": 9.093, "beta": 113.69}, "sites": [["Tl", "2a", 0, 0, 0], ["Tl", "4i", 0.2592, 0, 0.3706], ["Tl", "4i", 0.3645, 0, 1.0069], ["U", "2c", 0, 0, 0.5], ["Te", "4i", 0.1702, 0, 0.7836], ["Te", "4i", 0.4405, 0, 0.6671]], "relaxed_in": "r²SCAN+rVV10", "starting_structure": "a calculated one from the Alexandria database"}, "values": {"sites": {"Tl1": {"Vzz_1e21_V_per_m2": -4.14, "asymmetry": 0.37}, "Tl2": {"Vzz_1e21_V_per_m2": 6.36, "asymmetry": 0.04}, "Tl3": {"Vzz_1e21_V_per_m2": 7.92, "asymmetry": 0.19}, "U": {"Vzz_1e21_V_per_m2": null}, "Te1": {"Vzz_1e21_V_per_m2": -14.9, "asymmetry": 0.07, "Vzz_axis": "towards a neighbouring U"}, "Te2": {"Vzz_1e21_V_per_m2": 12.8, "asymmetry": 0.2, "Vzz_axis": "towards a neighbouring Tl"}}}, "ground_state": {"method": "r²SCAN+rVV10", "program": "dft", "energy_above_hull_meV_per_atom": 32, "magnetic_order": "antiferromagnetic"}, "notes_on_the_results": {"notes": ["In 10²¹ V/m², Vzz comes out as +0.59 (asymmetry 0.03) at U. That isn't given as a value, since the f shell may be partly filled, and this calculation can't be relied on for which of its orbitals are filled.", "By Löwdin's projections, Te1's p orbital along the axis of Vzz holds 1.51 electrons, and the two across it 1.41 each on average; Te2's p orbital along the axis of Vzz holds 1.40 electrons, and the two across it 1.50 each on average. These counts move charge from anions to cations, so they compare only between sites with like neighbours, and to about 0.03 electron. In our tests an imbalance of under 0.2 electron followed the gradient poorly.", "At Tl1, Tl2 and Tl3, a coarser mesh of k-points may change the gradient by up to a quarter, or by 0.04 × 10²¹ V/m² where it is small.", "The remaining notes are on the crystal's structure and ground state.", "The ground state's moments on uranium are the spins alone, without the orbital moments that spin–orbit coupling brings. The real moments on uranium, and their order, may be quite different, and in many such metals they vanish.", "Spin–orbit coupling takes the ground state's density of states at the Fermi level from 0.18 to 0.22 per eV per atom."]}, "run_times": {"this_property": ["r²SCAN+rVV10 single point with electric field gradients, 2 runs (20 atoms, spin-polarised): 7.7 min (144 k-points) and 9.4 min (400 k-points) on 16 vCPUs (Intel Xeon).", "r²SCAN+rVV10 single point (20 atoms, 144 k-points, spin-polarised): 6.2 min on 16 vCPUs (Intel Xeon).", "Together these used 6.2 vCPU-hours."]}}